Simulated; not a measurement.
{"formula": "Na2CeGeSe4", "space_group": "P2/m", "property": "effective masses", "method": {"name": "r²SCAN+rVV10 without spin–orbit coupling or phonons, as the bare bands' conductivity masses, averaged over each edge's carriers at 300 K", "program": "The DFT code and BoltzTraP2 26.3.1"}, "notes": ["A carrier's mass is the harmonic mean over directions.", "The distance to the next band is the least at one k-point, among the states within 0.1 eV of the edge.", "Values are capped at 50 mₑ. A heavier mass is only rough, and the interpolation's noise can make it far too light.", "Coordinates of k are in the reciprocal axes of the conventional cell.", "The remaining notes are on the crystal's structure and ground state.", "r²SCAN leaves the 4f electron of trivalent Ce at the Fermi level, which can make an insulator a metal. A partly filled 4f shell has several states in r²SCAN, and a calculation can end in one that is up to 0.1 eV per atom above the lowest."], "caution": "Some of these results are doubtful; see the notes after them.", "values": {"electron_mass_mₑ": 22, "electron_masses_by_direction_mₑ": {"along b": 7.5, "at 9° from [101]": "over 50", "at 9° from [10−1]": "over 50"}, "electron_density_of_states_mass_mₑ": 26, "effective_density_of_conduction_states_at_300_K_per_cm3": 3.4e+21, "conduction_bottom_at": "zone-boundary point k = (0.5, 0.5, −0.5)", "distance_to_the_next_conduction_band_eV": 0.0, "hole_mass_mₑ": 1.0, "hole_masses_by_direction_mₑ": {"at 9° from the normal to the bc plane": 0.77, "along b": 0.8, "at 9° from c": 2.5}, "hole_density_of_states_mass_mₑ": 4.2, "effective_density_of_valence_states_at_300_K_per_cm3": 2.2e+20, "valence_top_at": "zone-boundary point k = (0, 0.5, 0)", "distance_to_the_next_valence_band_eV": 0.82}, "structure": {"cell": {"a": 7.152, "b": 4.144, "c": 7.137, "beta": 108.96}, "sites": [["Na", "1a", 0, 0, 0], ["Na", "1e", 0.5, 0.5, 0], ["Ce", "1f", 0, 0.5, 0.5], ["Ge", "1g", 0.5, 0, 0.5], ["Se", "2m", 0.2477, 0, 0.7309], ["Se", "2n", 0.257, 0.5, 0.2741]], "relaxed_in": "r²SCAN+rVV10", "starting_structure": "a calculated one from the Alexandria database"}, "ground_state": {"method": "r²SCAN+rVV10", "program": "dft", "energy_above_hull_meV_per_atom": 81, "magnetic_order": "none"}, "notes_on_the_results": {"notes": ["The conduction band comes within 0.02 eV of its bottom at the zone-boundary point k = (0, 0.5, 0) too.", "Electrons, whose edge lies at the zone-boundary point k = (0.5, 0.5, −0.5): 7.47 mₑ along b, 360 at 9° from [101] and 1100 at 9° from [10−1], with a harmonic mean of 21.8. Their band comes within 0.02 eV of that edge at the zone-boundary point k = (0, 0.5, 0), where the gap counts as direct. Their density-of-states mass, with all bands and valleys, is 26.4 mₑ. At the edge's own wavevector, the next band lies 0.03 eV higher. Among the states within 0.1 eV of the edge, that vertical distance falls to zero.", "The gap of these bands, 0.43 eV, is well under HSE06's with spin–orbit coupling, 0.91, so their edges may be other states than the real ones, or have other shapes.", "The conduction band may be cerium's 4f, which r²SCAN misplaces.", "The remaining notes are on the crystal's structure and ground state.", "In r²SCAN+rVV10, a gap as narrow as this crystal's is often half the real one, or less.", "Its Ce comes out tetravalent, with no moment, which is doubtful in a compound without N, O, F or Cl: in our tests Ce was trivalent in all 30 such compounds that had a gap and a measured structure, though most of their formulas ask for that. So the real crystal, if it exists, may have moments on Ce, and then a narrower gap or none, whatever the method's usual error."], "on_the_method": {"known_error": "We have no test on bands as narrow as its electrons', whose masses depend strongly on the functional, and whose real carriers often hop as small polarons."}}, "run_times": {"this_property": ["r²SCAN+rVV10 single point with band energies, 5 runs (8 atoms, 120 k-points): from 9 s (bands at 78 k-points) to 20 s (bands at 320 k-points) on 16 vCPUs (Intel Xeon), summing to 67 s.", "r²SCAN+rVV10 single point with band energies (8 atoms, 120 k-points, bands at 10 k-points): 15 s on 4 vCPUs (Intel Xeon).", "BoltzTraP2, band interpolation and Boltzmann transport (8 atoms, 8 bands, 606 irreducible k-points): 30 s on 4 vCPUs (AMD EPYC).", "Together these used 21 vCPU-minutes."]}}